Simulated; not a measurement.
{"formula": "Ba5CrN5", "space_group": "C2/m", "property": "electronic permittivity and Born charges", "method": {"name": "HSE06 perturbation theory, with the ions held, on the structure from r²SCAN+rVV10", "program": "dft", "known_error": "In our tests of HSE06 on 19 crystals without moments, the electronic permittivity was typically 2% from the measured one, and at worst 35% too low."}, "notes": ["The structure's stability wasn't tested in HSE06."], "caution": "Some of these results are doubtful; see the notes after them.", "values": {"electronic_permittivity": null, "refractive_index": null, "principal_refractive_indices": null, "birefringence": null, "reflectance_below_the_gap": null, "electronic_polarisability_Å3_per_formula_unit": null, "electronic_permittivity_tensor": null, "born_charges_e": null}, "structure": {"cell": {"a": 10.524, "b": 11.676, "c": 9.368, "beta": 111.1}, "sites": [["Ba", "4i", 0.0758, 0, 0.2019], ["Ba", "4i", 0.3363, 0, 0.0065], ["Ba", "4i", 0.3873, 0, 0.6157], ["Ba", "8j", 0.1705, 0.2647, 0.7562], ["Cr", "4g", 0, 0.2424, 0], ["N", "4i", 0.3496, 0, 0.3111], ["N", "8j", 0.0589, 0.3281, 0.1622], ["N", "8j", 0.1299, 0.1535, 0.9922]], "relaxed_in": "r²SCAN+rVV10", "starting_structure": "a calculated one from the Materials Project"}, "ground_state": {"method": "r²SCAN+rVV10", "program": "dft", "energy_above_hull_meV_per_atom": 0, "magnetic_order": "none"}, "notes_on_the_results": {"notes": ["The numbers that follow are only as calculated, and are too unsure to count as results. The response to a field didn't converge with the k-points of our usual mesh, and no finer one was run.", "Electronic permittivity ε∞, with the ions held: 10.55 along b, and from 6.76 to 9.57 in the plane of a and c, with a mean of 8.96. Well below the gap and above the vibrations, the mean gives a refractive index of 2.993, and the birefringence is 0.647.", "Born charges in e, as means over directions, with their range over an element's sites: Ba +1.80 to +3.11, Cr +2.58, N −4.15 to −2.74.", "Where the gap without exact exchange is narrow or closed, as it is here, HSE06's electronic permittivity can be far off.", "The remaining notes are on the crystal's structure and ground state.", "In r²SCAN+rVV10, a gap as narrow as this crystal's is often half the real one, or less."]}, "run_times": {"this_property": ["HSE06 single point (22 atoms, 18 k-points): 33 s on 16 vCPUs (AMD EPYC).", "HSE06 DFPT permittivity and Born charges with their ground state (22 atoms, 18 k-points): 36 min on 32 vCPUs (AMD EPYC).", "Together these used 19 vCPU-hours."]}}